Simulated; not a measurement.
{"material": "amorphous In₆₂Sn₃₈ oxide", "family": "amorphous oxide semiconductors", "design": {"base": "Sn", "second": "In", "second_percent": 62, "third": null, "third_percent": 0, "fourth": null, "fourth_percent": 0}, "nominal_atomic_percent": {"In": 23.05, "O": 62.83, "Sn": 14.13}, "method": "One cell of this glass, which learned potentials quenched from the melt and DFT then relaxed. One cell's values scatter about the glass's. Springs kept the hot anions from pairing. So fast a quench leaves more disorder than a real glass has, and the composition may really crystallise or unmix. VASP then calculated the cells in r²SCAN+rVV10 at one k-point, without spin. A cell counts as relaxed if no force is over 0.15 eV/Å. A learned potential proposes how the ions follow a strain or a field, and directions in which it slides are pinned. That can leave one cell's modulus a fifth too high. The moduli are Voigt's averages, an upper bound. Neighbours are counted within 1.32 times the cation's usual distance to its three nearest anions, and their means are over the cations. The mean bond length averages each kind of bond's median. The formation energy is from the elements' crystals and molecules, whose runs had their own cutoff and k-meshes, with no correction. The electrons' responses are plain r²SCAN's. ε∞ is from our DFT code, by perturbation theory on a 3×3×3 mesh, with the cells as VASP had relaxed them. The ions' part of κ is VASP's, with Born charges from a finite field at one k-point. The spectrum is VASP's, of independent electrons on a 3×3×3 mesh, with the empty bands raised by HSE06's shift. Tauc's line is fitted where α is 30,000 to 200,000 per cm, and no gap is given where it ends well below the cells' lowest transitions. The index is at 633 nm, from our DFT code's ε∞, with that spectrum's dispersion.", "check_against_measurements": {"summary": "Against measurements on dense films and bulk glasses of oxides and oxynitrides, this method's mean error, and its root-mean-square error in a change, were: density 1% low and 5% (45 cases); Young's modulus 18% low and 21% (29 cases); index 1% high and 3% (34 cases); dielectric constant κ 3% low and 37% (76 cases); Tauc gap 13% low and 23% (31 cases, and 1 with no value). Over amorphous materials of all sorts, they were 1% high and 2% for 50 bond lengths, and 1% high and 13% for 53 coordination numbers. No formation energy or thermal conductivity was compared. Those cases had ε∞ from VASP's finite field at one k-point, so the index and κ with our DFT code's ε∞ haven't been compared with measurements.", "properties": {"density": {"bar": "met", "least_change_taken_as_resolved": "12%"}, "Young's modulus": {"bar": "missed, with an error in a change of 21% (23% among films), against a bar of 11% and 64% for predicting no change", "least_change_taken_as_resolved": "26%"}, "refractive index": {"bar": "missed, with an error in a change of 4.1% among films, against a bar of 3.5% and 19% for predicting no change", "least_change_taken_as_resolved": "7%"}, "dielectric constant κ": {"bar": "missed, with an error in a change of 37% (45% among films), against a bar of 15% and 90% for predicting no change", "least_change_taken_as_resolved": "57%"}, "mean bond length": {"bar": "missed, with an error in a change of 2.7% among films, against a bar of 2% and 22% for predicting no change", "least_change_taken_as_resolved": "4%"}, "mean coordination number": {"bar": "missed, with an error in a change of 13% (15% among films), against a bar of 10% and 69% for predicting no change", "least_change_taken_as_resolved": "17%"}}}, "atoms_in_the_cell": {"In": 24, "O": 64, "Sn": 14}, "density_g_per_cm3": 6.752, "youngs_modulus_gpa": 120.34, "mean_coordination": 5.711, "mean_bond_length_angstrom": 2.126, "formation_energy_ev_per_atom": -1.762, "static_dielectric_constant": 15.867, "refractive_index": 2.192, "bulk_modulus_gpa": 120.271, "shear_modulus_gpa": 45.131, "electronic_dielectric_constant": 4.478, "hse06_gap_between_levels_at_gamma_ev": 1.998, "failures": [], "structure_from_the_learned_potential": {"cubic_cell_side_angstrom": 11.029, "positions_angstrom": {"In": [[5.95, 2.27, 7.606], [4.5, 0.278, 4.077], [5.604, 8.444, 4.258], [10.107, 7.13, 7.788], [2.443, 5.904, 4.395], [4.227, 0.307, 0.182], [4.149, 10.279, 7.528], [3.883, 2.911, 2.687], [10.552, 7.145, 2.116], [1.82, 6.81, 10.521], [0.222, 9.927, 10.996], [5.011, 7.814, 10.36], [10.914, 4.022, 3.417], [0.69, 4.317, 8.238], [8.477, 8.617, 10.216], [5.193, 4.881, 5.781], [7.1, 10.178, 1.737], [10.335, 1.329, 5.581], [9.631, 1.14, 1.692], [9.494, 1.804, 9.122], [0.302, 10.021, 7.751], [3.773, 4.21, 10.037], [3.196, 8.698, 1.983], [7.827, 5.801, 4.454]], "O": [[3.733, 0.341, 9.29], [6.034, 0.233, 7.949], [10.521, 8.51, 3.707], [1.114, 6.468, 8.356], [8.022, 4.354, 10.591], [2.712, 2.29, 10.729], [2.808, 1.606, 4.378], [10.304, 3.226, 1.505], [6.026, 6.183, 0.303], [4.349, 9.83, 5.461], [2.365, 9.065, 7.934], [8.619, 7.035, 5.941], [4.141, 4.744, 3.702], [1.611, 4.774, 10.648], [0.949, 5.835, 2.895], [2.835, 0.977, 7.103], [3.97, 7.31, 3.373], [9.111, 6.984, 0.599], [2.032, 7.622, 5.543], [3.467, 0.826, 2.055], [3.461, 6.855, 0.884], [1.75, 2.967, 2.368], [9.526, 0.474, 7.605], [4.471, 4.062, 1.041], [5.02, 8.193, 8.078], [6.622, 9.041, 0.002], [6.364, 5.459, 7.623], [8.169, 6.861, 8.836], [7.955, 0.809, 2.821], [6.604, 6.185, 2.787], [10.556, 8.611, 6.386], [3.653, 9.333, 0.086], [7.932, 9.183, 8.147], [5.553, 3.089, 9.623], [8.544, 1.579, 10.893], [1.455, 4.11, 5.027], [0.848, 10.829, 5.859], [0.198, 2.771, 9.639], [8.994, 10.718, 5.28], [6.062, 0.932, 0.734], [0.562, 2.464, 6.945], [7.63, 8.669, 3.274], [9.389, 2.947, 4.507], [7.074, 1.447, 5.852], [10.84, 0.948, 3.527], [6.954, 4.076, 5.006], [9.241, 5.569, 2.931], [0.655, 0.735, 0.985], [7.932, 2.886, 8.2], [0.7, 0.18, 9.366], [4.5, 3.005, 6.295], [9.821, 5.038, 7.887], [2.62, 3.47, 8.255], [6.978, 9.16, 5.837], [9.289, 10.046, 0.749], [10.496, 8.692, 9.341], [5.505, 1.978, 3.583], [5.145, 9.791, 2.684], [2.01, 9.874, 3.27], [6.021, 6.803, 5.461], [7.278, 3.594, 1.937], [3.593, 6.366, 9.351], [1.004, 8.184, 0.856], [3.381, 5.661, 6.403]], "Sn": [[2.478, 2.684, 6.093], [8.858, 8.821, 4.838], [2.153, 1.512, 8.921], [7.683, 10.803, 6.885], [1.615, 0.861, 2.829], [7.943, 4.831, 8.655], [1.008, 9.143, 4.887], [0.98, 3.057, 0.488], [6.838, 7.577, 7.264], [7.426, 2.372, 4.031], [6.862, 2.672, 0.173], [2.942, 7.216, 7.51], [7.823, 5.552, 1.244], [4.787, 5.84, 2.011]]}}, "structure_relaxed_by_dft": {"cubic_cell_side_angstrom": 11.02, "positions_angstrom": {"In": [[5.946, 2.263, 7.598], [4.5, 0.277, 4.085], [5.603, 8.431, 4.253], [10.094, 7.129, 7.787], [2.45, 5.901, 4.388], [4.228, 0.29, 0.185], [4.144, 10.261, 7.529], [3.882, 2.905, 2.665], [10.545, 7.147, 2.119], [1.819, 6.813, 10.518], [0.224, 9.928, 10.989], [5.013, 7.802, 10.347], [10.909, 4.018, 3.422], [0.671, 4.302, 8.146], [8.47, 8.608, 10.209], [5.184, 4.874, 5.779], [7.102, 10.168, 1.736], [10.307, 1.33, 5.567], [9.613, 1.165, 1.682], [9.501, 1.803, 9.118], [0.294, 10.026, 7.743], [3.765, 4.207, 10.035], [3.188, 8.688, 1.983], [7.837, 5.783, 4.462]], "O": [[3.738, 0.343, 9.283], [6.026, 0.223, 7.943], [10.521, 8.519, 3.698], [1.103, 6.438, 8.337], [8.006, 4.355, 10.586], [2.707, 2.291, 10.73], [2.801, 1.595, 4.373], [10.287, 3.251, 1.5], [6.04, 6.186, 0.308], [4.327, 9.807, 5.456], [2.347, 9.055, 7.94], [8.618, 7.027, 5.945], [4.133, 4.733, 3.691], [1.663, 4.789, 10.71], [0.949, 5.839, 2.908], [2.82, 0.958, 7.092], [3.967, 7.305, 3.377], [9.115, 6.974, 0.592], [2.042, 7.619, 5.539], [3.463, 0.813, 2.048], [3.468, 6.836, 0.887], [1.749, 2.97, 2.368], [9.514, 0.462, 7.607], [4.53, 4.037, 1.027], [5.013, 8.187, 8.061], [6.611, 9.035, 11.017], [6.346, 5.452, 7.626], [8.154, 6.853, 8.844], [7.951, 0.8, 2.828], [6.607, 6.169, 2.796], [10.558, 8.597, 6.379], [3.637, 9.311, 0.073], [7.938, 9.167, 8.135], [5.544, 3.086, 9.605], [8.53, 1.593, 10.883], [1.444, 4.12, 5.053], [0.842, 10.834, 5.847], [0.188, 2.824, 9.627], [8.988, 10.704, 5.271], [6.065, 0.919, 0.728], [0.548, 2.446, 6.933], [7.634, 8.643, 3.265], [9.369, 2.965, 4.508], [7.057, 1.436, 5.836], [10.827, 0.989, 3.517], [6.94, 4.07, 5.01], [9.246, 5.57, 2.931], [0.65, 0.745, 0.978], [7.927, 2.877, 8.193], [0.686, 0.209, 9.36], [4.49, 2.993, 6.292], [9.79, 5.034, 7.849], [2.613, 3.466, 8.245], [6.969, 9.154, 5.827], [9.272, 10.039, 0.739], [10.502, 8.684, 9.339], [5.497, 1.973, 3.568], [5.147, 9.783, 2.682], [1.998, 9.871, 3.261], [6.016, 6.793, 5.462], [7.292, 3.579, 1.953], [3.586, 6.369, 9.34], [1.012, 8.189, 0.867], [3.374, 5.65, 6.402]], "Sn": [[2.476, 2.667, 6.083], [8.857, 8.807, 4.834], [2.162, 1.515, 8.919], [7.676, 10.79, 6.88], [1.61, 0.864, 2.822], [7.929, 4.823, 8.65], [1.02, 9.14, 4.888], [0.976, 3.075, 0.485], [6.829, 7.567, 7.257], [7.413, 2.375, 4.019], [6.836, 2.677, 0.183], [2.926, 7.204, 7.506], [7.83, 5.54, 1.253], [4.796, 5.83, 2.01]]}}, "run_times": ["r²SCAN response to a field in our DFT code, 4 runs (97 to 102 atoms): 27 to 32 s each on one H100."]}